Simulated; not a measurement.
{"formula": "Sr2Ag2TeSF2", "space_group": "P4mm", "property": "dielectric response", "method": {"name": "r²SCAN perturbation theory, at 0 K", "program": "dft", "known_error": "In our tests against measurements, in r²SCAN, electronic permittivities over 5, in transition metals' compounds, were typically 16% too high (12 crystals), and static ones under 20 in those compounds were 13% off (10, mostly measured at room temperature)."}, "notes": ["In our tests on crystals that have gaps under 1.5 eV and no Pb or Bi, the electronic permittivity was up to 40% off.", "The indices and the reflectance, at normal incidence, hold well below the gap and above the vibrations, and the polarisability is by Clausius and Mossotti's relation. A single permittivity is a mean over directions, and the single index and the reflectance follow from the mean electronic permittivity. The principal indices are listed lowest first, and the birefringence is their spread.", "Tensors have x along a and y in the plane of a and b, and a Born tensor is that of the atom at its site's listed position, with a row for each direction of the field. An element's sites are numbered in the structure's order.", "The listed frequencies are harmonic, at Γ and transverse, with each degenerate set given once. Stability away from Γ wasn't calculated.", "The static permittivity is for a cell that keeps its shape, so it leaves out any part from a piezoelectric strain.", "The values leave out spin–orbit coupling.", "The remaining notes are on the crystal's structure and ground state.", "r²SCAN puts Cu's and Ag's filled d levels too high, so such a compound's gap is typically 0.6 to 1.1 eV too narrow, and can close.", "With spin–orbit coupling a gap in r²SCAN is usually too narrow, so it needn't be nearer the real one than the gap without."], "caution": "Some of these results are doubtful; see the notes after them.", "structure": {"cell": {"a": 4.198, "c": 9.432}, "sites": [["Ag", "2c", 0.5, 0, 0], ["Sr", "1a", 0, 0, 0.32], ["Sr", "1b", 0.5, 0.5, 0.6077], ["Te", "1a", 0, 0, 0.7892], ["S", "1b", 0.5, 0.5, 0.181], ["F", "2c", 0.5, 0, 0.4672]], "relaxed_in": "r²SCAN", "starting_structure": "a calculated one from the Open Quantum Materials Database"}, "values": {"static_permittivity": 15.8, "electronic_permittivity": 5.21, "ionic_permittivity": 10.6, "refractive_index": 2.28, "principal_refractive_indices": [2.097, 2.369, 2.369], "birefringence": 0.272, "reflectance_below_the_gap": 0.153, "electronic_polarisability_Å3_per_formula_unit": 23.2, "static_permittivity_tensor": [[17.4, 0, 0], [0, 17.4, 0], [0, 0, 12.7]], "electronic_permittivity_tensor": [[5.61, 0, 0], [0, 5.61, 0], [0, 0, 4.4]], "born_charges_e": [{"site": "Ag", "mean": 0.96, "tensor": [[1.04, 0, 0], [0, 1.26, 0], [0, 0, 0.6]]}, {"site": "Sr1", "mean": 2.91, "tensor": [[2.69, 0, 0], [0, 2.69, 0], [0, 0, 3.36]]}, {"site": "Sr2", "mean": 2.81, "tensor": [[2.62, 0, 0], [0, 2.62, 0], [0, 0, 3.21]]}, {"site": "Te", "mean": -1.89, "tensor": [[-2.16, 0, 0], [0, -2.16, 0], [0, 0, -1.35]]}, {"site": "S", "mean": -2.33, "tensor": [[-2.64, 0, 0], [0, -2.64, 0], [0, 0, -1.72]]}, {"site": "F", "mean": -1.72, "tensor": [[-1.37, 0, 0], [0, -1.43, 0], [0, 0, -2.35]]}], "infrared_active_frequencies_cm-1": [42, 75, 88, 98, 117, 125, 148, 156, 204, 220, 283, 295], "permittivity_that_each_adds": [1.76, 0.32, 0.55, 2.34, 0.82, 0.71, 1.46, 0.23, 0.81, 1.13, 0.03, 0.44], "other_optical_frequencies_cm-1": [67, 226], "highest_polar_longitudinal_frequency_cm-1": 359}, "ground_state": {"method": "r²SCAN", "program": "dft", "energy_above_hull_meV_per_atom": 44, "magnetic_order": "none"}, "notes_on_the_results": {"notes": ["The k-mesh may be coarse for the vibrations. It wasn't refined further, since a small error in their forces would change the static permittivity by under 4%.", "The least direct gap is only 1.45 eV in r²SCAN, whose gaps are usually too narrow, so the electronic permittivity and the figures that grow with it may be too large. In our tests r²SCAN's ε∞ was 7% above measurement in GaAs, but 29% in Cu₂O, whose band edge has d states.", "Of the 10.6 that the ions add to the mean permittivity, 2.34 comes from the vibration at 98 cm⁻¹ (kinetic energy 48% Ag, 20% Sr, 20% Te and 11% S), 1.76 from that at 42 cm⁻¹ (62% Ag and 25% Sr) and 1.46 from that at 148 cm⁻¹ (69% S and 14% Ag). The polar vibrations' mean frequency, weighted by what each adds and taken over inverse squares, is 82 cm⁻¹.", "The lowest optical vibration's kinetic energy is 62% Ag and 25% Sr, and the highest one's 71% F and 20% S."]}, "run_times": {"this_property": ["r²SCAN DFPT Γ-point phonons, permittivity and Born charges with their ground state (8 atoms, 128 k-points, 432-point k-mesh for the density and further k-points of its own for the field's response): 58 s on 16 vCPUs (Intel Xeon)."]}}